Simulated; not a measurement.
{"formula": "PtCuGa4", "space_group": "P4/mmm", "property": "electric field gradients and quadrupole couplings", "method": {"name": "r²SCAN", "program": "dft", "known_error": "These runs use's own PAW data, which differ from the ground state's."}, "notes": ["The gradients are for atoms at rest. Vzz is the tensor's principal value of largest size. A coupling is the size of eQVzz/h, for the isotope's tabulated quadrupole moment Q (Stone, IAEA, INDC(NDS)-0833, 2021).", "Spin–orbit coupling is left out, which can move the gradients at and beside Pt. In our tests it moved some heavy elements' by next to nothing, and Bi's in Bi₂Se₃ by over half.", "We haven't compared a gradient at Pt with measurement, so the known error doesn't cover it."], "caution": "Some of these results are doubtful; see the notes after them.", "structure": {"cell": {"a": 4.153, "c": 5.811}, "sites": [["Pt", "1a", 0, 0, 0], ["Cu", "1d", 0.5, 0.5, 0.5], ["Ga", "4i", 0, 0.5, 0.2583]], "relaxed_in": "r²SCAN", "starting_structure": "a calculated one from the Alexandria database"}, "values": {"sites": {"Pt": {"Vzz_1e21_V_per_m2": -0.96, "asymmetry": 0.0, "Vzz_axis": "along c"}, "Cu": {"Vzz_1e21_V_per_m2": 0.23, "asymmetry": 0.0, "isotope": "63Cu", "quadrupole_coupling_size_MHz": 1.2, "highest_NQR_line_MHz": 0.601}, "Ga": {"Vzz_1e21_V_per_m2": 1.69, "asymmetry": 0.32, "isotope": "69Ga", "quadrupole_coupling_size_MHz": 6.98, "highest_NQR_line_MHz": 3.55}}}, "ground_state": {"method": "r²SCAN", "program": "dft", "energy_above_hull_meV_per_atom": 0, "magnetic_order": "none"}, "notes_on_the_results": {"notes": ["At Pt, a coarser mesh of k-points changes the gradient by 24%.", "By Löwdin's projections in the DFT code, Pt's d orbitals hold 8.99 electrons, and dxy + dx²−y² − (dxz + dyz)/2 − dz² is +0.03, with z along the axis of Vzz. These counts move charge from anions to cations, so they compare only between sites with like neighbours, and to about 0.03 electron. A positive imbalance makes Vzz more positive, but uneven p orbitals, which aren't counted, often outweigh it.", "The gradient at Pt is what is left of large parts that cancel.", "At Cu and Ga, a coarser mesh of k-points may change the gradient by up to a quarter, or by 0.04 × 10²¹ V/m² where it is small."]}, "run_times": {"this_property": ["r²SCAN single point with electric field gradients (6 atoms, 3,920 k-points): 34 s on 4 vCPUs (Intel Xeon).", "r²SCAN single point with electric field gradients on a coarser k-mesh as a check (6 atoms, 1,792 k-points): 43 s on 4 vCPUs (Intel Xeon).", "r²SCAN single point (6 atoms, 864 k-points): 18 s on 4 vCPUs (AMD EPYC).", "Together these used 6.3 vCPU-minutes."]}}